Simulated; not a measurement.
{"formula": "Zr2FePdSb2", "space_group": "I-42d", "property": "orbital make-up of the electronic states", "method": {"name": "r²SCAN, with Löwdin's projections of the states", "program": "our DFT code", "known_error": "In our tests on 61 crystals, our DFT code and VASP agreed within 0.05 eV on a centre and 1 point on a share nine times in ten, but another choice of orbitals often changes a share by 10 to 60% of itself, and typically moves a centre by 0.1 eV, or by 0.3 for an early metal's d and 0.7 for a metal's p."}, "notes": ["Our DFT code projects the states on free atoms' orbitals, made orthogonal by Löwdin's method, and our own script averages over energy, so counts and shares are approximate.", "A shell's centre is the mean energy of the middle 80% of its filled states, over all its element's atoms, and its marks are the means around their 10% and 90% points. Its count includes its share of the bonds, so a formally empty shell has one too.", "Energies are from the valence-band top, and states are counted down to −12 eV, or −17 for Zr 4d, Sb 5s and Sb 5p. A shell may have gaps between its marks, so its centre is a mean and needn't be a level. Weight in a distant band can pull a mark far out, and the centre too.", "The shares of the highest filled and the lowest empty state are means over any states that are degenerate with them. Those within 0.3 eV can differ, since a flatter band nearby can outweigh that state.", "The rest of the states lies in shells that aren't named, such as most elements' outer s, or in no orbital, as between the atoms. Most metals' empty p shells aren't projected on, so their neighbours' counts and shares take in part of that weight.", "These states are calculated without spin–orbit coupling, which would split Sb 5p."], "caution": "The crystal's structure or ground state is in some doubt; see the notes after the results.", "structure": {"cell": {"a": 6.241, "c": 12.358}, "sites": [["Zr", "8d", 0.2376, 0.25, 0.125], ["Fe", "4a", 0, 0, 0], ["Pd", "4b", 0, 0, 0.5], ["Sb", "8d", 0.7644, 0.25, 0.125]], "relaxed_in": "r²SCAN", "starting_structure": "a calculated one from the Open Quantum Materials Database"}, "values": {"filled_shells": {"Zr 4d": {"electrons_per_atom": 3.1, "centre_eV": -2.13, "lower_mark_eV": -5.9, "upper_mark_eV": -0.5}, "Fe 3d": {"electrons_per_atom": 7.1, "centre_eV": -0.99, "lower_mark_eV": -2.7, "upper_mark_eV": -0.3}, "Pd 4d": {"electrons_per_atom": 9.2, "centre_eV": -4.16, "lower_mark_eV": -5.2, "upper_mark_eV": -2.5}, "Sb 5s": {"electrons_per_atom": 1.5, "centre_eV": -10.13, "lower_mark_eV": -10.7, "upper_mark_eV": -7.1}, "Sb 5p": {"electrons_per_atom": 3.7, "centre_eV": -3.47, "lower_mark_eV": -5.3, "upper_mark_eV": -1.3}}, "shares_within_0.3_eV_of_the_valence_band_top_percent": {"Fe 3d": 60, "Zr 4d": 22, "Sb 5p": 9, "Pd 4d": 1, "the rest": 7}, "shares_within_0.3_eV_of_the_conduction_band_bottom_percent": {"Zr 4d": 46, "Fe 3d": 29, "Sb 5p": 11, "Pd 4d": 9, "the rest": 4}, "shares_of_the_highest_filled_state_percent": {"Fe 3d": 69, "Zr 4d": 12, "Sb 5p": 8, "Pd 4d": 2, "Sb 5s": 1, "the rest": 8}, "shares_of_the_lowest_empty_state_percent": {"Zr 4d": 49, "Fe 3d": 23, "Pd 4d": 13, "Sb 5p": 11, "the rest": 4}}, "ground_state": {"method": "r²SCAN", "program": "our DFT code", "energy_above_hull_meV_per_atom": 0, "magnetic_order": "none"}, "notes_on_the_results": {"notes": ["The remaining notes are on the crystal's structure and ground state.", "Without spin–orbit coupling, a narrow gap in r²SCAN of a compound of Sb, Te, Hg or Tl can be too wide as well as too narrow."]}, "run_times": {"this_property": ["Our DFT code, r²SCAN single point with density of states (12 atoms, 6×6×6 k-mesh, 10×10×10 k-mesh for the density of states): 32 s on 16 vCPUs (AMD EPYC)."]}}